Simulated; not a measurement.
{"formula": "La4SbSe2S", "space_group": "Imma", "property": "relaxed structure and formation energy", "method": {"name": "r²SCAN+rVV10", "program": "dft"}, "notes": ["A learned potential took the relaxation's first steps, and DFT finished it. No distortion of lower symmetry was looked for, except any that an order of spins or orbitals brings, so the crystal may be unstable against one.", "The values with spin–orbit coupling rest on a further run, with no atom moved. All the others leave it out.", "The hull is built from a list of measured and predicted phases of these elements, in the same method. Most of those were relaxed by a learned potential and then loosely by DFT, which in a few left the potential's cell as it was.", "The states at the Fermi level are averaged over about 0.1 eV.", "A label such as La1 counts that element's sites, in the structure's order.", "The formation energy is relative to double hcp La, rhombohedral Sb, trigonal Se and orthorhombic S₈.", "Our list of phases has no other structure of this formula, so none was compared."], "values": {"formation_energy_eV_per_atom": -2.106, "energy_above_hull_meV_per_atom": 33, "cohesive_energy_eV_per_atom": 5.63, "band_gap_eV": 0.0, "states_at_fermi_level_per_eV_per_atom": 0.51, "unenhanced_sommerfeld_coefficient_mJ_per_K2_per_mol_of_atoms": 1.21, "density_g_per_cm3": 6.18, "volume_Å3_per_atom": 29.11, "magnetic_order": "none", "formation_energy_with_spin_orbit_eV_per_atom": -2.107, "band_gap_with_spin_orbit_eV": 0.0, "states_at_fermi_level_with_spin_orbit_per_eV_per_atom": 0.52, "dimensions_of_bonding": 3, "is_polar": false, "nearest_neighbours_Å": {"La–S": 3.01, "La–Se": 3.02, "La–Sb": 3.14}, "neighbours": {"La1": "2 S at 3.01 Å, 3 Se (1 at 3.02 and 2 at 3.14 Å) and 1 Sb at 3.14 Å", "La2": "1 S at 3.01 Å, 3 Se (2 at 3.02 and 1 at 3.15 Å) and 2 Sb at 3.14 Å [LaSSe₃, with angles of 90, 92, 93 and 177°]", "Sb": "6 La at 3.14 Å [octahedron]", "Se1": "6 La at 3.02 Å", "Se2": "6 La (4 at 3.14 and 2 at 3.15 Å)", "S": "6 La at 3.01 Å"}, "lowest_mixture_of_other_formulas": [{"formula": "La2SeS", "space_group": "R-3m", "share_of_atoms": 0.5, "formation_energy_eV_per_atom": -2.372, "structure_is_from": "Alexandria"}, {"formula": "La3Sb2Se", "space_group": "Fddd", "share_of_atoms": 0.375, "formation_energy_eV_per_atom": -1.783, "structure_is_from": "Alexandria"}, {"formula": "LaSe", "space_group": "Fm-3m", "share_of_atoms": 0.125, "formation_energy_eV_per_atom": -2.274, "structure_is_from": "the Materials Project"}], "energy_above_that_mixture_meV_per_atom": 33}, "structure": {"cell": {"a": 8.679, "b": 8.72, "c": 12.31}, "sites": [["La", "8h", 0, 0.0104, 0.7452], ["La", "8i", 0.2399, 0.25, 0.5056], ["Sb", "4a", 0, 0, 0], ["Se", "4b", 0, 0, 0.5], ["Se", "4c", 0.25, 0.25, 0.25], ["S", "4d", 0.25, 0.25, 0.75]], "relaxed_in": "r²SCAN+rVV10", "before_relaxation": {"source": "a calculated one from the Alexandria database", "space_group": "Imma", "cell": {"a": 8.708, "b": 8.753, "c": 12.348}, "sites": [["La", "8h", 0, 0.0108, 0.7451], ["La", "8i", 0.2395, 0.25, 0.5058], ["Sb", "4a", 0, 0, 0], ["Se", "4b", 0, 0, 0.5], ["Se", "4c", 0.25, 0.25, 0.25], ["S", "4d", 0.25, 0.25, 0.75]]}}, "notes_on_the_results": {"notes": ["Through its 3 Se and 2 S, La1 shares edges with 8 La, and corners with 9 La (La–S/Se–La 92 to 180°). Through its 3 Se and 1 S, La2 shares edges with 5 La, and corners with 10 La (La–S/Se–La 92 to 180°). That count leaves out Sb.", "No lower state came from starting with parallel spins."], "on_the_method": {"known_error": "On compounds with a large volume per atom in our tests, it missed measured formation enthalpies by 0.06 eV per atom and volumes by 1.7% on average. Its competing phases and elements may have used any of our builds. Put on one zero, their energies agreed within 0.13 meV per atom in nine of ten, but about one magnetic run in fifty ended in another state."}}, "run_times": {"relaxation_and_ground_state": ["The learned potential PET-MAD, first guess at the structure, which DFT may not use (16 atoms): 10 s on 4 vCPUs (AMD EPYC).", "r²SCAN+rVV10 single point, 2 runs (16 atoms): 32 s (72 k-points, light settings) and 42 s (3×3×3 k-mesh, spin-polarised) on 4 vCPUs (Intel Xeon).", "r²SCAN+rVV10 single point, 3 runs (16 atoms): from 15 s (72 k-points, spin-polarised, light settings) to 23 s (192 k-points) on 16 vCPUs (Intel Xeon), summing to 61 s.", "r²SCAN+rVV10 relaxation, 2 runs (16 atoms, 4 steps): 22 s (108 k-points) and 34 s (192 k-points) on 16 vCPUs (Intel Xeon).", "r²SCAN+rVV10 single point with band energies (16 atoms, 5×5×5 k-mesh, bands at 95 k-points): 66 s on 16 vCPUs (Intel Xeon).", "r²SCAN+rVV10 single point with density of states (16 atoms, 48 k-points, 384-point k-mesh for the density of states): 19 s on 16 vCPUs (Intel Xeon).", "r²SCAN+rVV10+SOC single point with density of states (16 atoms, 48 k-points, 384-point k-mesh for the density of states): 1.7 min on 16 vCPUs (Intel Xeon).", "Together these used 87 vCPU-minutes."]}}